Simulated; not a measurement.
{"formula": "NaSc3(H2PO3)6(HPO3)2", "space_group": "P-1", "property": "Bader charges", "method": {"name": "r²SCAN, with Bader's analysis of the density", "program": "our DFT code", "known_error": "In our tests on over 100 crystals, our DFT code's and VASP's mean charges of an element differed by 0.01 e in the median, and by about 0.3 e at most, in perchlorates, where our DFT code's match a calculation with all the electrons."}, "notes": ["Sites are numbered by element in the order of the structure's list, and are given only where an element's atoms differ by 0.05 e or more.", "A Bader charge is not an oxidation state: in a salt it's usually smaller, and in an alloy it also counts how the atoms share the space.", "Our own script averages the atoms' charges, and gives any maximum of the density on a bond between two like atoms of a non-metal or metalloid to those atoms.", "The remaining notes are on the crystal's structure and ground state.", "The gap in r²SCAN is typically 20 to 30% too narrow, by our tests."], "structure": {"cell": {"a": 7.393, "b": 9.638, "c": 9.579, "alpha": 115.37, "beta": 100.85, "gamma": 101.48}, "sites": [["Na", "1a", 0, 0, 0], ["Sc", "1g", 0, 0.5, 0.5], ["Sc", "2i", 0.4956, 0.7638, 0.2209], ["H", "2i", 0.0318, 0.4435, 0.8795], ["H", "2i", 0.0533, 0.9244, 0.3976], ["H", "2i", 0.1433, 0.2018, 0.3391], ["H", "2i", 0.2387, 0.2881, -0.011], ["H", "2i", 0.2689, 0.7881, 0.9396], ["H", "2i", 0.4773, 0.4068, 0.3123], ["H", "2i", 0.5033, 0.8596, 0.8011], ["P", "2i", 0.2045, 0.4747, 0.8424], ["P", "2i", 0.215, 1.0047, 0.3749], ["P", "2i", 0.2989, 0.4205, 0.2503], ["P", "2i", 0.3192, 0.8775, 0.772], ["O", "2i", 0.1319, 0.0872, 0.2759], ["O", "2i", 0.1541, 0.4582, 0.6741], ["O", "2i", 0.1736, 0.4027, 0.3532], ["O", "2i", 0.1893, 0.7362, 0.6114], ["O", "2i", 0.2017, 0.2674, 0.0747], ["O", "2i", 0.2477, 0.8777, 0.918], ["O", "2i", 0.2875, 0.8795, 0.2636], ["O", "2i", 0.2979, 0.3501, 0.8541], ["O", "2i", 0.3307, 0.6488, 0.9702], ["O", "2i", 0.3328, 0.5715, 0.2355], ["O", "2i", 0.3369, 0.0425, 0.7882], ["O", "2i", 0.3563, 0.1347, 0.5355]], "relaxed_in": "r²SCAN", "starting_structure": "a calculated one from the Materials Project"}, "values": {"mean_charges_e": {"Na": 0.91, "Sc": 2.24, "H": -0.05, "P": 3.68, "O": -1.52}, "charges_of_unlike_sites_e": {"H1": -0.58, "H2": -0.57, "H3": 0.66, "H4": 0.66, "H5": 0.66, "H6": -0.57, "H7": -0.58, "O1": -1.46, "O2": -1.54, "O3": -1.54, "O4": -1.53, "O5": -1.46, "O6": -1.47, "O7": -1.53, "O8": -1.54, "O9": -1.53, "O10": -1.54, "O11": -1.53, "O12": -1.54}, "mean_basin_volumes_Å3": {"Na": 8.5, "Sc": 8.3, "H": 6.5, "P": 3.8, "O": 17.4}}, "ground_state": {"method": "r²SCAN", "program": "our DFT code", "energy_above_hull_meV_per_atom": 0, "magnetic_order": "none"}, "run_times": {"this_property": ["Our DFT code, r²SCAN single point with Bader charges (50 atoms, 80 k-points): 38 s on 16 vCPUs (AMD EPYC)."]}}